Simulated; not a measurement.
{"property": "binding energies and charge levels of a defect pair", "host": "wurtzite GaN", "formula": "GaN", "space_group": "P6_3mc", "defect": "Be on a site of Ga next to P on a site of N", "symbol": "Be_Ga–P_N", "method": "The defects' values and the gaps are calculated by DFT, and not measured. The main ones are the hybrid HSE06's, with r²SCAN's beside them where those were obtained. The program is the DFT code, a plane-wave PAW code, at 420 eV, with one mean-value k-point in each supercell. In every functional the cell is held at r²SCAN's lattice, and the host's sites and the distances between them are r²SCAN's. At each charge r²SCAN relaxed many starts in the small cell (sites, bonds made or broken, spins and random moves), and the best of those in the main cell. HSE06 then relaxed the best few at the charges that might be stable, with further starts where a carrier might settle on one atom. Charged cells have Kumagai and Oba's correction (Phys. Rev. B 89, 195205), by our own code, with the static permittivity. Band edges are the perfect crystal's in the same functional, a hybrid's from a coarse mesh plus r²SCAN's change to a fine one, and they aren't shifted to the measured gap. As a check of the size, r²SCAN's lowest structures were relaxed again in the large cell. There is no spin–orbit coupling, dispersion term or vibrational energy. Each run's spin is collinear and fixed. Open shells with no net spin were tried only on dangling bonds in a covalent crystal, or where some moments had turned over by themselves. Holes on separate anions were mostly tried only with parallel spins, so their net spin is undecided.", "known_error": "Against 60 measured levels of pairs, most of them in Si and none a deep one in an oxide, this method's HSE06 missed by 0.09 eV on average and by at most 0.42, so close levels or spins may be in the wrong order, and 14 of the 60 came out metastable or at or beyond a band's edge. Against 18 measured binding energies HSE06 missed by 0.21 eV on average and by at most 0.74, nearly always binding too strongly. Other functionals' values weren't checked against measurements. Levels in wide-gap oxides and nitrides are probably less sure, since they move with the share of exact exchange. The large cell moved about 95% of r²SCAN's levels and bindings by 0.09 eV or less, though it tends to move a layered host's further. Searching 61 defects again, with three times the random moves, found a lower state in HSE06 for 5 of them, by 0.2 to 0.5 eV, and at 7 of 183 stable charges.", "definitions": "The two parts are nearest neighbours of their kinds of site, except where an atom has left its site and joins them, and an interstitial lies beside its partner or on an atom beside it. A binding energy is the separate parts' energy less the pair's, so it's positive where they attract. At a fixed charge the parts share it in the cheapest way that their counted states allow, which may leave a hole (h⁺) or an electron (e⁻) to the crystal. At a given Fermi level each has its own stable charge, and electrons come and go at that level. A neutral defect is the lowest of its neutral state and its charged ones with their carriers given to the crystal, at the band's edge or self-trapped. Each charge has the lowest sites, shape and spin that were found for it, so a level may join states on unlike sites. Levels are thermodynamic. Stable charges, structures and unlabelled values are HSE06's. A level at or just beyond an edge is of a localised state, and may lie inside the real gap, above all where HSE06's is too narrow. Another functional's values are for the same charges, from its own valence band, and may lie outside its own gap. They're left out where no such state was obtained in it, or its lowest isn't counted. A state isn't counted if a carrier has over 30% of its weight spread on the far half of the atoms, so shallow, hydrogen-like levels are missing, and such a donor or acceptor shows as charged across the gap. Nor is one in which the host breaks down at an extreme charge, by joining its anions with more holes than the parts bring or by further atoms leaving their sites, though most that have a milder charge's shape do count, as do most pairs with v_O at +2. Such states weren't searched in full. A state's energy is its cell's less the perfect cell's, with its electrons exchanged at the valence band's top and no reservoir for its atoms. Its nearest atoms are in Å from its middle. An atom's moment is the spin in its share of the cell, which can be a neighbour's dangling bond's. A small v is a vacancy.", "notes_with_values_in_HSE06_unless_they_name_another_method": ["Some of these results are doubtful; see the notes after them."], "band_gap_eV": {"HSE06": 3.2, "r2SCAN": 2.35}, "binding_energies": {"at_fixed_charge": [{"reaction": "Be_Ga(0) + P_N(+1) + 4 h⁺ → Be_Ga–P_N(+5)", "binding_eV": {"HSE06": 3.32}}, {"reaction": "Be_Ga(0) + P_N(+1) → Be_Ga–P_N(+1)", "binding_eV": {"HSE06": 1.79, "r2SCAN": 1.31}}, {"reaction": "Be_Ga(0) + P_N(0) → Be_Ga–P_N(0)", "binding_eV": {"HSE06": 1.15, "r2SCAN": 1.16}}, {"reaction": "Be_Ga(-1) + P_N(0) → Be_Ga–P_N(-1)", "binding_eV": {"HSE06": 0.41, "r2SCAN": 0.35, "r2SCAN_in_the_large_cell": 0.34}}], "by_fermi_level_in_HSE06": [{"fermi_level": "the valence band's top", "reaction": "Be_Ga(0) + P_N(+1) → Be_Ga–P_N(+5) + 4 e⁻", "binding_eV": {"HSE06": 3.32}}, {"fermi_level": "mid-gap", "reaction": "Be_Ga(-1) + P_N(0) → Be_Ga–P_N(-1)", "binding_eV": {"HSE06": 0.41}}, {"fermi_level": "the conduction band's bottom", "reaction": "Be_Ga(-1) + P_N(0) → Be_Ga–P_N(-1)", "binding_eV": {"HSE06": 0.41}}], "between_neutral_defects_in_HSE06": {"binding_eV": {"HSE06": 1.15}, "with_their_carriers_in_the_crystal": []}, "further_apart_in_r2SCAN": {"charge": -1, "about": "Some pairings beyond nearest neighbours, on the nearest pair's kinds of site, each relaxed once at its spin, with no search. A negative energy means that it's bound more strongly.", "pairings": [{"sites_apart_Å": 3.23, "energy_above_the_nearest_pair_eV": {"r2SCAN": 0.52}}, {"sites_apart_Å": 3.73, "energy_above_the_nearest_pair_eV": {"r2SCAN": 0.4}}, {"sites_apart_Å": 3.74, "energy_above_the_nearest_pair_eV": {"r2SCAN": 0.37}}, {"sites_apart_Å": 4.54, "energy_above_the_nearest_pair_eV": {"r2SCAN": 0.27}}]}}, "stable_charges_in_HSE06": [5, 1, 0, -1], "charge_transition_levels": [{"transition": "(+5/+1)", "above_valence_band_eV": {"HSE06": 0.38, "r2SCAN": -0.24, "r2SCAN_in_the_large_cell": -0.25}, "below_conduction_band_in_HSE06_eV": 2.82}, {"transition": "(+1/0)", "above_valence_band_eV": {"HSE06": 0.81, "r2SCAN": 0.07, "r2SCAN_in_the_large_cell": 0.07}, "below_conduction_band_in_HSE06_eV": 2.39}, {"transition": "(0/-1)", "above_valence_band_eV": {"HSE06": 1.14, "r2SCAN": 0.72, "r2SCAN_in_the_large_cell": 0.71}, "below_conduction_band_in_HSE06_eV": 2.06}], "levels_of_metastable_charges_between": [{"transition": "(+5/+4)", "above_valence_band_eV": {"HSE06": 0.69, "r2SCAN": -0.06}, "below_conduction_band_in_HSE06_eV": 2.51}, {"transition": "(+4/+3)", "above_valence_band_eV": {"HSE06": 0.11, "r2SCAN": -0.36}, "below_conduction_band_in_HSE06_eV": 3.09}, {"transition": "(+3/+2)", "above_valence_band_eV": {"HSE06": 0.46, "r2SCAN": -0.35}, "below_conduction_band_in_HSE06_eV": 2.73}, {"transition": "(+2/+1)", "above_valence_band_eV": {"HSE06": 0.27, "r2SCAN": -0.2}, "below_conduction_band_in_HSE06_eV": 2.93}], "parts_alone": {"Be_Ga": {"stable_charges_in_HSE06": [0, -1], "charge_transition_levels": [{"transition": "(0/-1)", "above_valence_band_eV": {"HSE06": 0.41, "r2SCAN": -0.09}, "below_conduction_band_in_HSE06_eV": 2.79}]}, "P_N": {"stable_charges_in_HSE06": [1, 0], "charge_transition_levels": [{"transition": "(+1/0)", "above_valence_band_eV": {"HSE06": 0.16, "r2SCAN": -0.08, "r2SCAN_in_the_large_cell": -0.07}, "below_conduction_band_in_HSE06_eV": 3.04}]}}, "states": [{"method": "HSE06", "charge": 7, "stable_for_fermi_levels_eV": null, "net_spin_μB": 0, "structure": "One P lies between the sites, with 4 N at 1.64 to 1.68 Å, 1 Be at 2.08 Å and 2 Ga at 2.59 to 2.72 Å. One Be lies between the sites, with 3 N at 1.54 to 1.77 Å, 1 P at 2.08 Å and 1 Ga at 2.55 Å. A 4-fold site of N is empty, 4.45 Å from the P and 2.79 Å from the Be. A 4-fold site of Ga is empty, 1.09 Å from the P and 1.13 Å from the Be. The two empty sites are 3.73 Å apart. Those two atoms are 2.08 Å apart. Of the host's other atoms, these have drawn together: Ga–N from 3.23 to 2.21 Å and Ga–N from 3.23 to 2.31 Å. Of the host's other atoms, these have drawn apart: Ga–N from 1.95 to 3.01 Å and N–Ga from 1.95 to 2.93 Å.", "energy_eV": {"HSE06": 3319.755}, "of_which_Kumagai_Oba_correction_eV": 6.827}, {"method": "HSE06", "charge": 6, "stable_for_fermi_levels_eV": null, "net_spin_μB": 1, "structure": "One P lies between the sites, with 4 N at 1.65 to 1.68 Å, 1 Be at 2.09 Å and 1 Ga at 2.60 Å. One Be lies between the sites, with 3 N at 1.53 to 1.76 Å, 1 P at 2.09 Å and 2 Ga at 2.52 to 2.59 Å. A 4-fold site of N is empty, 4.43 Å from the P and 2.78 Å from the Be. A 4-fold site of Ga is empty, 1.07 Å from the P and 1.15 Å from the Be. The two empty sites are 3.73 Å apart. Those two atoms are 2.09 Å apart. Of the host's other atoms, these have drawn apart: Ga–N from 1.95 to 2.88 Å, N–Ga from 1.95 to 2.95 Å and Ga–N from 1.95 to 2.55 Å. Its largest moments, in μB, are 0.18 on Ga, 0.14 on Ga, 0.13 on Ga and 0.12 on Ga.", "energy_eV": {"HSE06": 3319.416}, "of_which_Kumagai_Oba_correction_eV": 5.06}, {"method": "HSE06", "charge": 5, "stable_for_fermi_levels_eV": [0.0, 0.38], "net_spin_μB": 0, "structure": "One P lies between the sites, with 4 N at 1.64 to 1.67 Å, 1 Be at 2.09 Å and 3 Ga at 2.58 to 2.71 Å. One Be lies between the sites, with 3 N at 1.55 to 1.81 Å, 1 P at 2.09 Å and 2 Ga at 2.56 to 2.57 Å. A 4-fold site of N is empty, 4.48 Å from the P and 2.75 Å from the Be. A 4-fold site of Ga is empty, 1.07 Å from the P and 1.15 Å from the Be. The two empty sites are 3.73 Å apart. Those two atoms are 2.09 Å apart. Of the host's other atoms, these have drawn apart: N–Ga from 1.95 to 2.89 Å.", "energy_eV": {"HSE06": 3318.694}, "of_which_Kumagai_Oba_correction_eV": 3.545, "nearest_atoms": ["P -0.41 1.01 -1.48", "Be -0.39 0.01 0.35", "N -1.68 0.13 -0.86", "N -0.40 0.78 1.70", "N 0.90 0.15 -0.90", "N -0.40 2.62 -1.17", "N -0.41 0.90 -3.14", "Ga 1.17 -2.04 -0.23", "Ga -0.44 -2.83 2.18", "Ga 2.93 -2.89 2.22", "Ga 1.25 0.07 2.32", "Ga -2.05 -0.05 2.30", "Ga -0.40 2.94 -3.19", "Ga 1.30 -0.12 -3.17", "Ga -1.98 -1.99 -0.41", "N -1.97 -1.85 1.51", "Ga -2.08 -0.12 -3.28"], "next_state_found": {"method": "HSE06", "higher_by_eV": {"HSE06": 0.35}, "net_spin_μB": 0, "structure": "One Be lies between the sites, with 3 N at 1.55 to 1.80 Å, 1 P at 2.10 Å and 2 Ga at 2.59 Å. One P lies between the sites, with 3 N at 1.71 to 1.74 Å, 1 Be at 2.10 Å and 3 Ga at 2.68 to 2.70 Å. A 4-fold site of Ga is empty, 1.08 Å from the Be and 1.13 Å from the P. A 4-fold site of N is empty, 2.98 Å from the Be and 1.60 Å from the P. The two empty sites are 1.95 Å apart. Those two atoms are 2.10 Å apart. Of the host's other atoms, these have drawn apart: Ga–N from 1.95 to 2.86 Å."}}, {"method": "HSE06", "charge": 4, "stable_for_fermi_levels_eV": null, "net_spin_μB": 1, "structure": "One Be lies 0.88 Å from a 4-fold site of Ga, with 2 N at 1.57 to 1.59 Å, 1 P at 2.08 Å and 1 Ga at 2.51 Å. One P lies between the sites, with 2 N at 1.67 to 1.71 Å, 1 Be at 2.08 Å and 1 Ga at 2.58 Å. A 4-fold site of N is empty, 2.50 Å from the Be and 1.57 Å from the P. Those two atoms are 2.08 Å apart. Of the host's other atoms, these have drawn apart: Ga–N from 1.95 to 3.08 Å. Its largest moments, in μB, are 0.41 on P and 0.11 on Be.", "energy_eV": {"HSE06": 3319.386}, "of_which_Kumagai_Oba_correction_eV": 2.349}, {"method": "HSE06", "charge": 3, "stable_for_fermi_levels_eV": null, "net_spin_μB": 0, "structure": "One Be lies 0.84 Å from a 4-fold site of Ga, with 2 N at 1.62 Å, 1 P at 1.98 Å and 1 Ga at 2.56 Å. One P lies between the sites, with 2 N at 1.74 to 1.77 Å, 1 Be at 1.98 Å and 3 Ga at 2.61 to 2.70 Å. A 4-fold site of N is empty, 2.45 Å from the Be and 1.45 Å from the P. Those two atoms are 1.98 Å apart. Of the host's other atoms, these have drawn apart: Ga–N from 1.95 to 3.11 Å.", "energy_eV": {"HSE06": 3319.491}, "of_which_Kumagai_Oba_correction_eV": 1.325}, {"method": "HSE06", "charge": 2, "stable_for_fermi_levels_eV": null, "net_spin_μB": 1, "structure": "One Be lies 0.61 Å from a 4-fold site of Ga, with 3 N at 1.65 to 1.79 Å and 1 P at 2.17 Å. One P lies 0.73 Å from a 4-fold site of N, with 1 N at 1.74 Å, 1 Be at 2.17 Å and 2 Ga at 2.28 to 2.30 Å. Those two atoms are 2.17 Å apart. Of the host's other atoms, these have drawn apart: Ga–N from 1.95 to 2.95 Å. Its largest moments, in μB, are 0.47 on P.", "energy_eV": {"HSE06": 3319.954}, "of_which_Kumagai_Oba_correction_eV": 0.559}, {"method": "HSE06", "charge": 1, "stable_for_fermi_levels_eV": [0.38, 0.81], "net_spin_μB": 0, "structure": "One Be lies 0.54 Å from a 4-fold site of Ga, with 3 N at 1.68 to 1.73 Å and 1 P at 2.14 Å. One P lies 0.56 Å from a 4-fold site of N, with 1 N at 1.86 Å, 1 Be at 2.14 Å and 3 Ga at 2.24 to 2.53 Å. Those two atoms are 2.14 Å apart. Of the host's other atoms, these have drawn apart: Ga–N from 1.95 to 2.92 Å.", "energy_eV": {"HSE06": 3320.222}, "of_which_Kumagai_Oba_correction_eV": 0.121, "nearest_atoms": ["Be 0.65 0.69 0.50", "P -0.65 -0.69 -0.50", "N 0.45 2.13 -0.36", "N 0.44 0.38 2.14", "N 1.21 -0.65 -0.44", "Ga -1.19 -2.72 0.30", "Ga -1.19 -0.62 -2.68", "Ga -2.79 0.41 0.28"], "next_state_found": {"method": "HSE06", "higher_by_eV": {"HSE06": 0.14}, "net_spin_μB": 0, "structure": "One Be lies 0.60 Å from a 4-fold site of Ga, with 3 N at 1.69 to 1.70 Å and 1 P at 2.20 Å. One P lies 0.49 Å from a 4-fold site of N, with 1 N at 1.87 Å, 1 Be at 2.20 Å and 3 Ga at 2.21 to 2.35 Å. Those two atoms are 2.20 Å apart. Of the host's other atoms, these have drawn apart: N–Ga from 1.95 to 3.03 Å."}}, {"method": "HSE06", "charge": 0, "stable_for_fermi_levels_eV": [0.81, 1.14], "net_spin_μB": 1, "structure": "One Be lies 0.46 Å from a 4-fold site of Ga, with 3 N at 1.73 Å and 1 P at 2.25 Å. One P lies on a 4-fold site of N, with 3 Ga at 2.24 to 2.25 Å and 1 Be at 2.25 Å. Those two atoms are 2.25 Å apart. Its largest moments, in μB, are 0.47 on P.", "energy_eV": {"HSE06": 3321.029}, "of_which_Kumagai_Oba_correction_eV": 0, "nearest_atoms": ["Be 0.91 0.53 0.39", "P -0.91 -0.53 -0.39", "N 0.59 2.06 -0.36", "N 2.07 -0.52 -0.36", "N 0.58 0.34 2.08", "Ga -1.01 -2.65 0.32", "Ga -2.80 0.45 0.32", "Ga -1.02 -0.59 -2.63"], "next_state_found": {"method": "HSE06", "higher_by_eV": {"HSE06": 0.09}, "net_spin_μB": 1, "structure": "One Be lies 0.47 Å from a 4-fold site of Ga, with 3 N at 1.74 Å and 1 P at 2.28 Å. One P lies on a 4-fold site of N, with 3 Ga at 2.23 Å and 1 Be at 2.28 Å. Those two atoms are 2.28 Å apart. Its largest moments, in μB, are 0.48 on P."}}, {"method": "HSE06", "charge": -1, "stable_for_fermi_levels_eV": [1.14, 3.2], "net_spin_μB": 0, "structure": "One P lies on a 4-fold site of N, with 1 Be at 2.08 Å and 3 Ga at 2.21 Å. One Be lies 0.33 Å from a 4-fold site of Ga, with 3 N at 1.79 to 1.80 Å and 1 P at 2.08 Å. Those two atoms are 2.08 Å apart.", "energy_eV": {"HSE06": 3322.167}, "of_which_Kumagai_Oba_correction_eV": 0.195, "nearest_atoms": ["P -0.85 -0.49 -0.35", "Be 0.85 0.49 0.35", "N 0.65 2.12 -0.35", "N 2.16 -0.50 -0.35", "N 0.63 0.37 2.13", "Ga -1.01 -2.59 0.30", "Ga -2.75 0.42 0.30", "Ga -1.01 -0.58 -2.56"], "next_state_found": {"method": "HSE06", "higher_by_eV": {"HSE06": 0.05}, "net_spin_μB": 0, "structure": "One P lies on a 4-fold site of N, with 1 Be at 2.09 Å and 3 Ga at 2.20 Å. One Be lies 0.33 Å from a 4-fold site of Ga, with 3 N at 1.79 Å and 1 P at 2.09 Å. Those two atoms are 2.09 Å apart."}}], "search": {"charges_tried": [-3, -2, -1, 0, 1, 2, 3, 4, 5, 6, 7], "r2SCAN_relaxations_in_the_small_cell": 529, "r2SCAN_relaxations_in_the_main_cell": 72, "HSE06_relaxations": 43}, "host_crystal": {"lattice": "relaxed in r²SCAN", "primitive_cell_Å": ["3.1830 0.0000 0.0000", "-1.5915 2.7566 0.0000", "0.0000 0.0000 5.1833"], "atoms_Å": ["Ga 0.0000 1.8377 0.0001", "Ga 1.5915 0.9189 2.5917", "N 0.0000 1.8377 1.9530", "N 1.5915 0.9189 4.5447"], "static_permittivity_in_r2SCAN_xx_yy_zz": [9.6, 9.6, 10.6], "supercells": {"small": {"atoms": 72, "nearest_image_Å": 9.9}, "main": {"atoms": 156, "nearest_image_Å": 12.6, "matrix": [[3, -1, 1], [-2, -3, 2], [1, -2, -2]], "k_point": [0.23, 0.27, 0.25]}, "large": {"atoms": 312, "nearest_image_Å": 16.4}}}, "notes_on_the_results": {"notes_with_values_in_HSE06_unless_they_name_another_method": ["Be_Ga–P_N(+5) is metastable: in r²SCAN the same atoms are 1.07 eV lower as another defect, which isn't counted and wasn't itself searched. There: One Be lies between the sites, with 3 N at 1.65 to 1.71 Å and 5 Ga at 2.28 to 2.59 Å. One P lies on a 4-fold site of Ga, with 3 N at 1.70 to 1.78 Å. A 4-fold site of N is empty, 2.95 Å from the Be and 1.90 Å from the P. Those two atoms are 2.54 Å apart.", "Be_Ga–P_N(+5) has rearranged so that its parts' sites are 3.73 Å apart, against 1.95 Å for the nearest such sites, so its binding and levels aren't those of a plain pair on nearest sites. One on neighbouring sites was 0.35 eV higher.", "Be_Ga–P_N(+5) has a charge correction of 3.5 eV, so its energy is less sure.", "Be_Ga–P_N(+5) fits a point charge poorly, so its correction may be off by 0.4 eV, by a rough estimate.", "In r²SCAN, at some Fermi levels, the atoms of Be_Ga–P_N are lower as another defect of charge +3, which isn't counted. There: One Be lies between the sites, with 4 N at 1.71 to 2.10 Å and 4 Ga at 2.25 to 2.55 Å. One P lies on a 4-fold site of Ga, with 3 N at 1.71 to 1.72 Å and 1 Ga at 2.33 Å. One Ga lies 0.77 Å from a 4-fold site of N, with 3 N at 2.20 to 2.63 Å, 1 Be at 2.25 Å, 1 P at 2.33 Å and 2 Ga at 2.55 to 2.57 Å. A 4-fold site of Ga is empty, 1.02 Å from the Be, 3.32 Å from the P and 1.22 Å from the Ga."]}, "run_times": ["search of many r²SCAN relaxations, four at a time, in the small cell, 14 runs (72 atoms): 536 to 1,730 s each on 16 vCPUs (AMD EPYC, Intel Xeon).", "r²SCAN relaxation, in the main cell, 78 runs: 49 to 351 s each on 8 vCPUs (AMD EPYC).", "HSE06 band edges, in the primitive cell (4 atoms): 11 s on 32 vCPUs (AMD EPYC).", "r²SCAN band edges, in the primitive cell, 2 runs (4 atoms): 6 to 9 s each on 32 vCPUs (AMD EPYC).", "HSE06 relaxation, in the main cell, 44 runs: 6 to 29 s each on one H100.", "r²SCAN relaxation, in the large cell: 58 s on 32 vCPUs (AMD EPYC).", "r²SCAN relaxation, in the large cell, 5 runs: 6 to 10 s each on one H100."]}